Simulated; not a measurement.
{"formula": "C16H12Cl3NO4", "space_group": "P1", "property": "Bader charges", "method": {"name": "r²SCAN+rVV10, with Bader's analysis of the density", "program": "our DFT code", "known_error": "In our tests on over 100 crystals, our DFT code's and VASP's mean charges of an element differed by 0.01 e in the median, and by about 0.3 e at most, in perchlorates, where our DFT code's match a calculation with all the electrons."}, "notes": ["Sites are numbered by element in the order of the structure's list, and are given only where an element's atoms differ by 0.05 e or more.", "A Bader charge is not an oxidation state: in a salt it's usually smaller, and in an alloy it also counts how the atoms share the space.", "Our own script averages the atoms' charges, and gives any maximum of the density on a bond between two like atoms of a non-metal or metalloid to those atoms.", "The remaining notes are on the crystal's structure and ground state.", "In a crystal of molecules, the gap in r²SCAN+rVV10 was typically 35 to 45% narrower than by G₀W₀ in our tests."], "values": {"mean_charges_e": {"C": 0.16, "H": 0.1, "O": -0.84, "N": 0.37, "Cl": -0.27}, "charges_of_unlike_sites_e": {"C1": 0.01, "C2": -0.01, "C3": 1.64, "C4": 0.46, "C5": 0.14, "C6": -0.02, "C7": 0.01, "C8": 0.01, "C9": 0.13, "C10": 0.0, "C11": 0.02, "C12": -0.02, "C13": 0.14, "C14": 0.02, "C15": 0.46, "C16": 0.01, "C17": -0.02, "C18": 0.0, "C19": 0.01, "C20": -0.03, "C21": 0.13, "C22": 1.63, "C23": -0.01, "C24": 0.01, "C25": -0.01, "C26": 0.03, "C27": 0.21, "C28": 0.02, "C29": 0.02, "C30": 0.21, "C31": -0.01, "C32": 0.03, "H1": 0.09, "H2": 0.08, "H3": 0.08, "H4": 0.1, "H5": 0.09, "H6": 0.09, "H7": 0.11, "H8": 0.09, "H9": 0.09, "H10": 0.11, "H11": 0.09, "H12": 0.12, "H13": 0.09, "H14": 0.08, "H15": 0.08, "H16": 0.07, "H17": 0.09, "H18": 0.09, "H19": 0.1, "H20": 0.13, "H21": 0.13, "H22": 0.13, "H23": 0.1, "H24": 0.13, "O1": -0.49, "O2": -0.48, "O3": -1.22, "O4": -1.15, "O5": -1.15, "O6": -1.22, "O7": -0.5, "O8": -0.48}, "mean_basin_volumes_Å3": {"C": 9.4, "H": 6.1, "O": 16.5, "N": 7.3, "Cl": 30.7}}, "structure": {"cell": {"a": 6.973, "b": 9.855, "c": 11.918, "alpha": 83.78, "beta": 80.24, "gamma": 86.46}, "sites": [["C", "1a", 0, 0, 0], ["C", "1a", -0.0069, 0.1393, 0.9629], ["C", "1a", 0.0823, 0.1918, 0.8454], ["C", "1a", 0.248, 0.1307, 0.6674], ["C", "1a", 0.2762, 1.0075, 0.6002], ["C", "1a", 0.2808, 0.633, 0.6532], ["C", "1a", 0.2976, 0.5167, 0.5954], ["C", "1a", 0.3181, 0.9141, 0.2415], ["C", "1a", 0.3474, 0.877, 0.6648], ["C", "1a", 0.3663, 0.7527, 0.6014], ["C", "1a", 0.3598, 0.0369, 0.1753], ["C", "1a", 0.3734, 0.7933, 0.1929], ["C", "1a", 0.3742, 0.5636, 0.0333], ["C", "1a", 0.4015, 0.5218, 0.4852], ["C", "1a", 0.4399, 0.4333, 0.9793], ["C", "1a", 0.4528, 0.0408, 0.0627], ["C", "1a", 0.4716, 0.755, 0.491], ["C", "1a", 0.4705, 0.7941, 0.0807], ["C", "1a", 0.4911, 0.6396, 0.4326], ["C", "1a", 0.5089, 0.9186, 0.0159], ["C", "1a", 0.5352, 0.6626, 0.0308], ["C", "1a", 0.612, 0.3618, 0.8073], ["C", "1a", 0.7216, 0.4029, 0.6918], ["C", "1a", 0.7707, 0.5376, 0.6557], ["C", "1a", 0.7704, 0.3005, 0.6181], ["C", "1a", 0.8357, 0.191, 0.1504], ["C", "1a", 0.8512, 0.0523, 0.1859], ["C", "1a", 0.863, 0.5713, 0.5447], ["C", "1a", 0.8591, 0.3333, 0.5063], ["C", "1a", 0.9012, 0.4687, 0.4716], ["C", "1a", 0.9102, 0.2343, 0.038], ["C", "1a", 0.9308, 0.9554, 0.1129], ["H", "1a", 0.0651, 0.9271, 0.9417], ["H", "1a", 0.169, 0.2129, 0.6233], ["H", "1a", 0.2003, 0.6288, 0.7395], ["H", "1a", 0.2298, 0.4246, 0.637], ["H", "1a", 0.2555, 0.8587, 0.7478], ["H", "1a", 0.2412, 0.9127, 0.3286], ["H", "1a", 0.3, 0.5373, 0.1206], ["H", "1a", 0.3147, 0.3763, 0.9709], ["H", "1a", 0.3391, 0.6975, 0.2435], ["H", "1a", 0.375, 0.0327, 0.5202], ["H", "1a", 0.3887, 0.1662, 0.678], ["H", "1a", 0.4825, 0.1368, 0.0112], ["H", "1a", 0.5453, 0.8458, 0.4513], ["H", "1a", 0.5308, 0.37, 0.0323], ["H", "1a", 0.5766, 0.6406, 0.3477], ["H", "1a", 0.5824, 0.9215, 0.9279], ["H", "1a", 0.6125, 0.6819, 0.9436], ["H", "1a", 0.7335, 0.6164, 0.7132], ["H", "1a", 0.7355, 0.1959, 0.6486], ["H", "1a", 0.7732, 0.2624, 0.2108], ["H", "1a", 0.9005, 0.6752, 0.5136], ["H", "1a", 0.8925, 0.2567, 0.4466], ["H", "1a", 0.9078, 0.3421, 0.0078], ["H", "1a", 0.9392, 0.8484, 0.1446], ["O", "1a", -0.0157, 0.421, 0.2834], ["O", "1a", 0.0431, 0.6212, 0.325], ["O", "1a", 0.1046, 0.3117, 0.8135], ["O", "1a", 0.1396, 0.0908, 0.7785], ["O", "1a", 0.5518, 0.4682, 0.8678], ["O", "1a", 0.5771, 0.2444, 0.8428], ["O", "1a", 0.6891, 0.0863, 0.3675], ["O", "1a", 0.836, 0.8894, 0.3404], ["N", "1a", 0.7869, 0.0061, 0.3064], ["N", "1a", 0.9828, 0.5061, 0.3517], ["Cl", "1a", 0.046, 0.9722, 0.5606], ["Cl", "1a", 0.1905, 0.6538, 0.9593], ["Cl", "1a", 0.2893, 0.189, 0.2347], ["Cl", "1a", 0.4209, 0.3779, 0.411], ["Cl", "1a", 0.5867, 0.9112, 0.6967], ["Cl", "1a", 0.7132, 0.5722, 0.1119]], "relaxed_in": "r²SCAN+rVV10", "starting_structure": "a measured one from the Crystallography Open Database"}, "ground_state": {"method": "r²SCAN+rVV10", "program": "our DFT code", "energy_above_hull_meV_per_atom": 351, "magnetic_order": "none"}, "notes_on_the_results": {"notes": ["The basins leave out 3% of the cell, where the density is under 0.001 electrons per bohr³.", "The remaining notes are on the crystal's structure and ground state.", "Its volume ends 8% smaller than in the measured structure from which it began. The calculation leaves out thermal and zero-point expansion."]}, "run_times": {"this_property": ["Our DFT code, r²SCAN+rVV10 single point with Bader charges (72 atoms, 60 k-points): 60 s on 16 vCPUs (AMD EPYC)."]}}